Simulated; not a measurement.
{"formula": "CsK2LaCl6", "space_group": "R3", "property": "orbital make-up of the electronic states", "method": {"name": "r²SCAN+rVV10, with Löwdin's projections of the states", "program": "our DFT code", "known_error": "In our tests on 61 crystals, our DFT code and VASP agreed within 0.05 eV on a centre and 1 point on a share nine times in ten, but another choice of orbitals often changes a share by 10 to 60% of itself, and typically moves a centre by 0.1 eV, or by 0.3 for an early metal's d and 0.7 for a metal's p."}, "notes": ["Our DFT code projects the states on free atoms' orbitals, made orthogonal by Löwdin's method, and our own script averages over energy, so counts and shares are approximate.", "A shell's centre is the mean energy of the middle 80% of its filled states, over all its element's atoms, and its marks are the means around their 10% and 90% points. Its count includes its share of the bonds, so a formally empty shell has one too.", "Energies are from the valence-band top, and states are counted down to −12 eV, or −17 for Cs 5p, K 3p, La 5d and Cl 3p. A shell may have gaps between its marks, so its centre is a mean and needn't be a level. Weight in a distant band can pull a mark far out, and the centre too.", "The shares of the highest filled and the lowest empty state are means over any states that are degenerate with them. Those within 0.3 eV can differ, since a flatter band nearby can outweigh that state.", "The rest of the states lies in shells that aren't named, such as most elements' outer s, or in no orbital, as between the atoms. Most metals' empty p shells aren't projected on, so their neighbours' counts and shares take in part of that weight.", "The empty d shell of Cs isn't projected on, so the other atoms' shares take in part of that weight.", "The d shell of La is wide enough to take in part of the neighbours' states, so its weight in the filled states can be too high.", "The f shell of La is empty in the free atom, so its count is mixed in from other states, and its weight in the filled states depends much on the projection.", "r²SCAN puts the empty f levels of La too low, so their share of the lowest empty states can be too high.", "These states are calculated without spin–orbit coupling, which would split Cs 5p.", "The remaining notes are on the crystal's structure and ground state.", "The gap of a halide in r²SCAN+rVV10 is typically 25 to 35% too narrow, by our tests."], "structure": {"cell": {"a": 7.858, "c": 20.284}, "sites": [["Cs", "3a", 0, 0, 0], ["K", "3a", 0, 0, 0.2099], ["K", "3a", 0, 0, 0.7277], ["La", "3a", 0, 0, 0.5217], ["Cl", "9b", 0.0358, 0.3447, 0.1205], ["Cl", "9b", 0.0896, 0.712, 0.2789]], "relaxed_in": "r²SCAN+rVV10", "starting_structure": "a calculated one from the Alexandria database"}, "values": {"filled_shells": {"Cs 5p": {"electrons_per_atom": 6.0, "centre_eV": -5.66, "lower_mark_eV": -5.7, "upper_mark_eV": -5.5}, "K 3p": {"electrons_per_atom": 6.0, "centre_eV": -10.8, "lower_mark_eV": -10.9, "upper_mark_eV": -10.7}, "La 5d": {"electrons_per_atom": 1.5, "centre_eV": null, "lower_mark_eV": null, "upper_mark_eV": -0.9}, "La 4f": {"electrons_per_atom": 0.2, "centre_eV": -0.42, "lower_mark_eV": -0.8, "upper_mark_eV": -0.2}, "Cl 3p": {"electrons_per_atom": 5.6, "centre_eV": -0.65, "lower_mark_eV": -1.3, "upper_mark_eV": -0.1}}, "shares_within_0.3_eV_of_the_valence_band_top_percent": {"Cl 3p": 97, "La 4f": 1, "the rest": 2}, "shares_within_0.3_eV_of_the_conduction_band_bottom_percent": {"La 4f": 97, "Cl 3p": 1, "the rest": 1}, "shares_of_the_highest_filled_state_percent": {"Cl 3p": 97, "the rest": 2}, "shares_of_the_lowest_empty_state_percent": {"La 4f": 99, "the rest": 1}}, "ground_state": {"method": "r²SCAN+rVV10", "program": "our DFT code", "energy_above_hull_meV_per_atom": 72, "magnetic_order": "none"}, "notes_on_the_results": {"notes": ["Part of La 5d lies far down, among the s bands, which pull its lower mark down to −12.9 eV, and can pull its centre too, which comes out at −2.70 eV, so neither is given as a value.", "The highest energy at which Cs 5p holds most of the states is −5.59 eV, and the next band begins 4.15 eV above that. The highest energy at which K 3p holds most of the states is −10.64 eV, and the next band begins 4.90 eV above that."]}, "run_times": {"this_property": ["Our DFT code, r²SCAN+rVV10 single point with density of states (10 atoms, 4×4×4 k-mesh, 9×9×9 k-mesh for the density of states): 58 s on 16 vCPUs (Intel Xeon)."]}}